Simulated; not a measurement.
{"material": "amorphous Ge₃₁As₂₈Se₄₁", "family": "infrared chalcogenide glasses", "design": {"base": "Se", "second": "As", "second_percent": 28, "third": "Ge", "third_percent": 31, "fourth": null, "fourth_percent": 0}, "nominal_atomic_percent": {"As": 28.0, "Ge": 31.0, "Se": 41.0}, "method": "One cell of this glass, which learned potentials quenched from the melt and DFT then relaxed. One cell's values scatter about the glass's. The melts were cooled under a load, which was chosen to bring six trial glasses near their measured densities. So fast a quench leaves more disorder than a real glass has, and the composition may really crystallise or unmix. VASP then calculated the cells in r²SCAN+rVV10 at one k-point, without spin. A cell counts as relaxed if no force is over 0.15 eV/Å. A learned potential proposes how the ions follow a strain or a field, and directions in which it slides are pinned. That can leave one cell's modulus a fifth too high. The moduli are Voigt's averages, an upper bound. Neighbours are counted within 0.4 Å of the sum of their covalent radii but not across four-membered rings, and their means are over the atoms. The mean bond length averages each kind of bond's median. The formation energy is from the elements' crystals and molecules, whose runs had their own cutoff and k-meshes, with no correction. The electrons' responses are plain r²SCAN's. The spectrum is of independent electrons on a finer mesh, with the empty bands raised by HSE06's shift. Tauc's line is fitted where α is 100,000 to 400,000 per cm. The index is at 1550 nm, from that spectrum alone. The index leaves out the defects' absorption, below the Tauc gap or under 0.25 eV in r²SCAN. A nearly gapless cell's index can be a fifth from the others'.", "check_against_measurements": {"summary": "Against measurements on chalcogenide films and glasses, this method's mean error, and its root-mean-square error in a change, were: density 3% low and 4% (32 cases, and 1 with no value); Young's modulus 14% low and 20% (32 cases); index 7% high and 11% (18 cases); dielectric constant κ 4% high and 24% (8 cases, and 2 with no value); Tauc gap 22% low and 29% (27 cases). Over amorphous materials of all sorts, they were 1% high and 2% for 50 bond lengths, and 1% high and 13% for 53 coordination numbers. Between like materials the Tauc gap did no better than predicting no change. There were too few cases to judge dielectric constant κ. No formation energy or thermal conductivity was compared.", "properties": {"density": {"bar": "met", "least_change_taken_as_resolved": "10%"}, "Young's modulus": {"bar": "missed, with an error in a change of 20%, against a bar of 13% and 44% for predicting no change", "least_change_taken_as_resolved": "22%"}, "refractive index": {"bar": "missed, with an error in a change of 11%, against a bar of 3.5% and 22% for predicting no change", "least_change_taken_as_resolved": "13%"}, "mean bond length": {"bar": "missed, with an error in a change of 2.7% among films, against a bar of 2% and 22% for predicting no change", "least_change_taken_as_resolved": "4%"}, "mean coordination number": {"bar": "missed, with an error in a change of 13% (15% among films), against a bar of 10% and 69% for predicting no change", "least_change_taken_as_resolved": "17%"}}, "failed": {"Tauc gap, between like materials": "an error in a change of 29%, against a bar of 9% and 24% for predicting no change"}}, "atoms_in_the_cell": {"As": 28, "Ge": 31, "Se": 41}, "density_g_per_cm3": 4.591, "youngs_modulus_gpa": 21.902, "mean_coordination": 2.86, "mean_bond_length_angstrom": 2.444, "formation_energy_ev_per_atom": -0.067, "static_dielectric_constant": 17.904, "refractive_index": 3.197, "tauc_gap_ev": 1.009, "bulk_modulus_gpa": 19.273, "shear_modulus_gpa": 8.356, "electronic_dielectric_constant": 11.373, "hse06_gap_between_levels_at_gamma_ev": 0.669, "failures": [], "structure_from_the_learned_potential": {"cubic_cell_side_angstrom": 13.884, "positions_angstrom": {"As": [[9.986, 0.738, 12.08], [8.289, 1.804, 6.125], [1.452, 8.049, 4.984], [0.394, 7.472, 7.155], [10.921, 9.538, 6.045], [4.894, 9.861, 3.387], [13.836, 12.862, 10.075], [7.428, 7.28, 1.908], [3.556, 13.188, 10.25], [7.874, 3.75, 2.829], [13.578, 6.673, 3.928], [1.869, 6.334, 0.135], [8.677, 3.8, 10.439], [2.102, 7.641, 10.529], [13.292, 6.34, 0.378], [8.348, 1.648, 1.656], [12.52, 9.983, 7.815], [4.646, 7.492, 13.458], [6.831, 8.485, 13.696], [8.959, 2.903, 12.846], [1.982, 5.083, 2.329], [12.204, 2.698, 9.584], [7.204, 9.813, 4.434], [6.421, 2.818, 10.106], [4.407, 7.312, 6.891], [8.922, 0.361, 8.138], [4.963, 4.908, 13.407], [3.063, 6.107, 5.218]], "Ge": [[3.598, 10.776, 9.931], [11.014, 9.468, 2.027], [1.575, 11.402, 3.029], [12.142, 7.603, 12.539], [1.39, 5.233, 6.799], [4.424, 4.793, 1.958], [6.468, 2.724, 12.522], [5.938, 10.41, 1.125], [4.507, 7.618, 11.029], [9.264, 5.677, 6.49], [10.432, 10.683, 12.77], [2.476, 8.193, 8.15], [0.436, 12.303, 6.559], [11.602, 7.26, 5.361], [13.236, 8.202, 2.018], [9.932, 1.803, 9.829], [10.125, 1.012, 3.213], [5.115, 13.078, 12.193], [10.774, 11.962, 8.051], [6.074, 0.46, 2.191], [12.262, 1.713, 11.851], [8.85, 9.174, 7.424], [13.39, 0.866, 8.521], [12.758, 3.03, 1.598], [6.924, 0.465, 9.548], [4.417, 5.301, 8.222], [7.877, 12.034, 3.691], [1.429, 1.72, 7.263], [3.29, 2.346, 8.845], [11.382, 8.866, 9.672], [0.357, 11.572, 13.824]], "Se": [[1.921, 0.129, 5.596], [1.272, 13.181, 1.529], [10.332, 2.514, 5.089], [3.796, 11.916, 3.889], [2.676, 4.543, 12.615], [6.406, 13.593, 4.616], [5.617, 9.539, 10.171], [11.553, 6.597, 10.464], [1.998, 9.844, 11.405], [5.009, 13.509, 8.369], [11.476, 12.559, 10.363], [12.59, 3.639, 13.127], [1.402, 9.485, 1.506], [7.73, 12.004, 1.268], [10.101, 12.655, 4.149], [11.787, 11.517, 0.824], [11.417, 4.48, 2.733], [5.669, 5.696, 10.206], [2.795, 10.502, 7.718], [7.066, 10.597, 6.695], [5.476, 3.033, 3.17], [0.303, 0.259, 12.081], [7.857, 5.178, 0.837], [4.816, 1.234, 13.393], [12.546, 9.815, 11.602], [13.655, 11.058, 4.501], [12.196, 0.768, 2.081], [9.171, 9.773, 9.748], [11.511, 5.693, 7.193], [7.724, 3.975, 6.959], [2.177, 4.745, 9.056], [7.905, 7.062, 7.822], [4.238, 11.413, 13.654], [7.302, 12.787, 11.357], [1.277, 2.855, 1.985], [5.335, 6.722, 3.021], [9.535, 6.576, 4.321], [0.295, 3.389, 5.926], [10.187, 8.236, 13.81], [4.645, 3.301, 7.017], [12.13, 13.744, 6.766]]}}, "structure_relaxed_by_dft": {"cubic_cell_side_angstrom": 14.001, "positions_angstrom": {"As": [[10.045, 0.846, 12.185], [8.444, 1.816, 6.102], [1.429, 8.137, 5.072], [0.378, 7.576, 7.25], [11.064, 9.577, 6.166], [5.023, 9.92, 3.347], [13.884, 12.931, 10.211], [7.407, 7.331, 1.926], [3.571, 13.251, 10.374], [7.979, 3.809, 2.75], [13.726, 6.676, 4.034], [1.872, 6.36, 0.27], [8.766, 3.884, 10.416], [2.157, 7.663, 10.637], [13.388, 6.342, 0.463], [8.446, 1.68, 1.583], [12.613, 10.065, 7.979], [4.687, 7.533, 13.529], [6.895, 8.53, 13.794], [9.028, 3.082, 12.848], [2.003, 5.0, 2.394], [12.377, 2.682, 9.697], [7.349, 9.983, 4.38], [6.532, 2.864, 10.052], [4.399, 7.368, 6.975], [9.06, 0.398, 8.149], [4.979, 4.986, 13.465], [3.05, 6.204, 5.297]], "Ge": [[3.615, 10.833, 10.061], [11.185, 9.53, 2.198], [1.584, 11.383, 3.148], [12.239, 7.698, 12.749], [1.373, 5.306, 6.875], [4.443, 4.778, 1.893], [6.553, 2.757, 12.455], [6.053, 10.532, 1.072], [4.557, 7.647, 11.084], [9.328, 5.72, 6.503], [10.491, 10.759, 13.101], [2.474, 8.242, 8.268], [0.378, 12.394, 6.607], [11.733, 7.276, 5.452], [13.366, 8.206, 2.123], [10.056, 1.851, 9.885], [10.219, 1.1, 3.166], [5.189, 13.243, 12.265], [10.844, 12.06, 8.134], [6.106, 0.591, 2.12], [12.37, 1.719, 11.968], [8.93, 9.23, 7.481], [13.54, 0.826, 8.637], [12.898, 3.045, 1.575], [7.019, 0.498, 9.547], [4.435, 5.324, 8.259], [7.912, 12.253, 3.652], [1.453, 1.693, 7.322], [3.365, 2.33, 8.861], [11.418, 8.997, 9.847], [0.411, 11.59, 0.031]], "Se": [[1.84, 0.123, 5.586], [1.363, 13.179, 1.641], [10.439, 2.672, 4.98], [3.786, 11.825, 4.109], [2.666, 4.658, 12.734], [6.371, 13.793, 4.514], [5.644, 9.605, 10.258], [11.583, 6.719, 10.68], [2.004, 9.879, 11.52], [4.981, 13.7, 8.483], [11.514, 12.644, 10.482], [12.814, 3.664, 13.209], [1.44, 9.472, 1.622], [7.898, 12.082, 1.22], [10.133, 12.899, 4.166], [11.967, 11.575, 0.983], [11.576, 4.528, 2.715], [5.732, 5.751, 10.233], [2.789, 10.56, 7.853], [7.135, 10.659, 6.684], [5.57, 3.056, 3.135], [0.211, 0.146, 12.26], [7.921, 5.273, 0.771], [4.781, 1.377, 13.288], [12.564, 9.94, 11.805], [13.706, 11.107, 4.547], [12.284, 0.796, 2.011], [9.182, 9.895, 9.795], [11.567, 5.608, 7.208], [7.776, 3.993, 6.876], [2.205, 4.751, 9.113], [8.034, 7.098, 7.927], [4.32, 11.631, 13.806], [7.373, 12.983, 11.403], [1.292, 2.773, 1.972], [5.313, 6.703, 3.019], [9.642, 6.698, 4.358], [0.246, 3.409, 6.091], [10.3, 8.305, 0.105], [4.651, 3.331, 6.997], [12.205, 13.87, 6.887]]}}, "run_times": ["melt and quench on a learned NEP in LAMMPS, and an anneal on PET-MAD-S 1.6, 6 runs (100 atoms): 969 to 1,004 s each on 4 vCPUs (AMD EPYC).", "r²SCAN+rVV10 relaxation in VASP, 6 runs (100 atoms): 350 to 1,222 s each on 16 vCPUs (AMD EPYC, Intel Xeon).", "r²SCAN response to a field in VASP, 4 runs (100 atoms): 1,641 to 2,523 s each on 16 vCPUs (AMD EPYC, Intel Xeon).", "r²SCAN+rVV10 force constants in VASP, 4 runs (100 atoms): 424 to 540 s each on 16 vCPUs (AMD EPYC, Intel Xeon).", "r²SCAN+rVV10 elastic constants in VASP, 6 runs (100 atoms): 616 to 1,105 s each on 16 vCPUs (AMD EPYC, Intel Xeon).", "HSE06 levels in VASP, 4 runs (100 atoms): 119 to 203 s each on 16 vCPUs (AMD EPYC, Intel Xeon).", "r²SCAN optical spectrum in VASP, 4 runs (100 atoms): 379 to 738 s each on 16 vCPUs (AMD EPYC)."]}